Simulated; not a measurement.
{"formula": "LaBiSnO6", "space_group": "P-31c", "property": "phonon spectrum", "method": {"name": "harmonic phonons by finite displacements in r²SCAN", "program": "The DFT code for the forces and phonopy 4.13 for the interpolation, with our own scripts for the force constants and sums", "known_error": "In our tests of r²SCAN on insulators without moments, the highest optical frequency at Γ, without any longitudinal shift, was typically 1.3% from the measured one (91 crystals) and the entropy at 298 K 1.2% (62), with nine in ten within about 6 and 4%, but one soft polar mode was 30% too low."}, "notes": ["The force constants are from frozen waves at 4 distinct wavevectors, on a superlattice that is at least 10 Å across.", "The LO–TO splitting is from Born charges and ε∞ found by perturbation theory with r²SCAN.", "The sums over the modes are given whether or not the crystal survives to each temperature, and leave out anharmonicity and thermal expansion.", "An instability between the calculated wavevectors could be missed, as could a weak one to a uniform strain.", "The Debye temperature is that of a Debye spectrum with the same mean frequency, and can lie far from the usual one, which rests on the sound waves.", "The dispersion's lines are in the reciprocal axes of the conventional cell, and run from Γ up to the wave that doubles the primitive cell. A point with * is interpolated, which is least sure for the lowest branches, and can make a real mode imaginary. At ζ = 0 the longitudinal modes have their shift for that direction.", "The vibrations are calculated without spin–orbit coupling, which can shift them with such heavy atoms.", "The remaining notes are on the crystal's structure and ground state.", "The gap in r²SCAN is typically 20 to 30% too narrow, by our tests."], "values": {"has_imaginary_modes": false, "highest_frequency_cm-1": 634, "optical_frequencies_at_gamma_cm-1": [72, 72, 95, 97, 97, 115, 116, 118, 118, 121, 165, 165, 171, 197, 197, 241, 247, 247, 256, 256, 257, 257, 272, 275, 275, 276, 309, 417, 417, 430, 430, 441, 441, 457, 465, 465, 473, 473, 474, 474, 509, 516, 568, 568, 571, 575, 575, 576, 615, 619, 624], "frequencies_at_zone_boundary_cm-1": {"M": [27, 63, 64, 75, 91, 97, 100, 100, 109, 112, 125, 132, 145, 162, 183, 184, 186, 192, 213, 216, 232, 235, 239, 240, 252, 258, 277, 285, 324, 338, 428, 428, 432, 432, 449, 458, 461, 465, 488, 492, 492, 510, 514, 520, 521, 528, 530, 564, 594, 596, 607, 611, 612, 628], "A": [44, 44, 44, 44, 67, 67, 111, 111, 111, 111, 113, 113, 172, 172, 181, 181, 181, 181, 249, 249, 249, 249, 250, 250, 269, 269, 269, 269, 300, 300, 421, 421, 421, 421, 455, 455, 455, 455, 474, 474, 474, 474, 512, 512, 571, 571, 571, 571, 574, 574, 617, 617, 623, 623], "L": [60, 60, 66, 66, 83, 83, 104, 104, 117, 117, 122, 122, 154, 154, 176, 176, 194, 194, 222, 222, 228, 228, 244, 244, 251, 251, 282, 282, 332, 332, 427, 427, 434, 434, 458, 458, 466, 466, 490, 490, 497, 497, 507, 507, 525, 525, 550, 550, 596, 596, 611, 611, 620, 620]}, "dispersion_cm-1": {"(ζ, 0, 0)": {"ζ = 0": [0, 0, 0, 72, 72, 95, 97, 97, 115, 116, 118, 121, 138, 165, 166, 171, 197, 197, 241, 247, 250, 256, 256, 257, 272, 275, 275, 276, 298, 309, 417, 419, 430, 430, 441, 457, 465, 465, 467, 473, 474, 474, 509, 516, 568, 568, 571, 575, 575, 576, 615, 616, 619, 624], "ζ = 1/4*": [38, 53, 58, 75, 84, 91, 96, 102, 108, 118, 121, 122, 127, 155, 175, 175, 189, 200, 230, 230, 244, 245, 254, 254, 257, 268, 281, 283, 314, 317, 423, 429, 432, 435, 451, 456, 463, 463, 465, 478, 486, 488, 510, 517, 536, 550, 558, 569, 586, 587, 611, 613, 618, 629], "ζ = 1/2": [27, 63, 64, 75, 91, 97, 100, 100, 109, 112, 125, 132, 145, 162, 183, 184, 186, 192, 213, 216, 232, 235, 239, 240, 252, 258, 277, 285, 324, 338, 428, 428, 432, 432, 449, 458, 461, 465, 488, 492, 492, 510, 514, 520, 521, 528, 530, 564, 594, 596, 607, 611, 612, 628]}, "(ζ, ζ, 0)": {"ζ = 0": [0, 0, 0, 72, 72, 95, 97, 97, 115, 116, 118, 121, 138, 165, 166, 171, 197, 197, 241, 247, 250, 256, 256, 257, 272, 275, 275, 276, 298, 309, 417, 419, 430, 430, 441, 457, 465, 465, 467, 473, 474, 474, 509, 516, 568, 568, 571, 575, 575, 576, 615, 616, 619, 624], "ζ = 1/3*": [63, 63, 79, 79, 87, 89, 97, 97, 115, 116, 116, 119, 161, 161, 178, 184, 186, 186, 213, 213, 231, 231, 244, 254, 254, 260, 265, 265, 330, 344, 411, 412, 452, 452, 468, 468, 468, 470, 474, 481, 481, 508, 508, 524, 524, 528, 541, 541, 599, 599, 609, 611, 611, 628], "ζ = 1/2": [27, 63, 64, 75, 91, 97, 100, 100, 109, 112, 125, 132, 145, 162, 183, 184, 186, 192, 213, 216, 232, 235, 239, 240, 252, 258, 277, 285, 324, 338, 428, 428, 432, 432, 449, 458, 461, 465, 488, 492, 492, 510, 514, 520, 521, 528, 530, 564, 594, 596, 607, 611, 612, 628]}, "(0, 0, ζ)": {"ζ = 0": [0, 0, 0, 72, 72, 95, 97, 97, 115, 116, 118, 118, 165, 165, 165, 171, 197, 197, 247, 247, 247, 256, 256, 257, 257, 272, 275, 275, 276, 309, 417, 417, 430, 430, 441, 441, 465, 465, 473, 473, 474, 474, 509, 516, 568, 568, 571, 575, 575, 576, 615, 619, 622, 624], "ζ = 1/4*": [23, 23, 36, 62, 62, 89, 103, 103, 113, 115, 116, 116, 168, 170, 170, 173, 193, 193, 247, 248, 248, 252, 252, 260, 263, 263, 273, 273, 289, 307, 418, 418, 426, 426, 447, 447, 462, 462, 473, 473, 474, 474, 510, 515, 569, 569, 572, 574, 574, 575, 616, 619, 622, 624], "ζ = 1/2": [44, 44, 44, 44, 67, 67, 111, 111, 111, 111, 113, 113, 172, 172, 181, 181, 181, 181, 249, 249, 249, 249, 250, 250, 269, 269, 269, 269, 300, 300, 421, 421, 421, 421, 455, 455, 455, 455, 474, 474, 474, 474, 512, 512, 571, 571, 571, 571, 574, 574, 617, 617, 623, 623]}}, "density_of_states": {"bin_width_cm-1": 40, "percent_of_modes": [1, 7, 11, 6, 8, 6, 12, 2, 3, 0, 6, 12, 9, 6, 5, 7]}, "mean_frequency_cm-1": 326, "mean_frequency_by_element_cm-1": {"La": 116, "Bi": 159, "Sn": 206, "O": 409}, "debye_temperature_of_the_mean_frequency_K": 626, "widest_gap_cm-1": 66, "branch_groups": [{"branches": 30, "range_cm-1": [0, 344], "kinetic_energy_percent": {"O": 44, "La": 20, "Bi": 18, "Sn": 18}}, {"branches": 24, "range_cm-1": [410, 634], "kinetic_energy_percent": {"O": 95}}], "zero_point_energy_meV_per_atom": 60.7, "vibrational_free_energy_meV_per_atom": {"50 K": 60, "100 K": 58, "200 K": 47, "298 K": 28, "600 K": -67, "1000 K": -249}, "vibrational_entropy_J_per_K_mol_atoms": {"50 K": 2.1, "100 K": 6.4, "200 K": 14.9, "298 K": 22.0, "600 K": 37.3, "1000 K": 49.6}, "isochoric_heat_capacity_J_per_K_mol_atoms": {"50 K": 4.0, "100 K": 8.9, "200 K": 15.9, "298 K": 19.7, "600 K": 23.4, "1000 K": 24.4}, "isochoric_specific_heat_at_298_K_J_per_g_K": 0.315, "mean_on_site_force_constant_N_per_m": {"La": 138, "Bi": 491, "Sn": 414, "O": 181}, "rms_displacement_along_one_axis_at_298_K_Å": {"La": 0.082, "Bi": 0.068, "Sn": 0.07, "O": 0.092}, "rms_displacement_along_one_axis_at_0_K_Å": {"La": 0.035, "Bi": 0.028, "Sn": 0.032, "O": 0.058}, "rms_displacement_by_axis_at_298_K_Å": {"La": {"c": 0.069, "perpendicular to c": 0.087}, "Bi": {"c": 0.078, "perpendicular to c": 0.062}, "Sn": {"c": 0.081, "perpendicular to c": 0.064}, "O": {"c": 0.095, "perpendicular to c": 0.09}}}, "structure": {"cell": {"a": 5.469, "c": 10.428}, "sites": [["La", "2b", 0, 0, 0], ["Bi", "2c", "1/3", "2/3", 0.25], ["Sn", "2d", "2/3", "1/3", 0.25], ["O", "12i", 0.0045, 0.3656, 0.64]], "relaxed_in": "r²SCAN", "starting_structure": "a calculated one from the Alexandria database"}, "ground_state": {"method": "r²SCAN", "program": "dft", "energy_above_hull_meV_per_atom": 36, "magnetic_order": "none"}, "notes_on_the_results": {"notes": ["The optical frequencies at Γ are without the shift of the longitudinal modes, which takes none above the highest.", "The zone's boundary is listed only where a wave doubles the cell. The softest mode there has 47% of its kinetic energy on La, 30% on Bi and 13% on Sn. La moves furthest."]}, "run_times": {"this_property": ["r²SCAN single point (18 atoms, 96 k-points): 20 s on 4 vCPUs (AMD EPYC).", "r²SCAN single point, 47 runs: from 11 s (18 atoms, 96 k-points) to 32 s (36 atoms, 48 k-points) on 16 vCPUs (AMD EPYC), summing to 18 min.", "r²SCAN DFPT permittivity and Born charges with their ground state (18 atoms, 75 k-points, further k-points of its own for the field's response): 14 s on 16 vCPUs (AMD EPYC).", "phonopy, phonon spectrum and thermal properties from given force constants (18 atoms): 5 s on 4 vCPUs (AMD EPYC).", "phonopy, phonon density of states from given force constants (18 atoms): 3 s on 4 vCPUs (AMD EPYC).", "phonopy, phonon dispersion from given force constants (18 atoms): 2 s on 4 vCPUs (AMD EPYC).", "Together these used 5.0 vCPU-hours."]}}